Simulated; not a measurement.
{"subject": "3C-SiC with Bi on 1.56% of the C sites (7.6×10²⁰ cm⁻³)", "series": ["Dopants on 1.56% of the C sites of 3C-SiC (7.6×10²⁰ cm⁻³)", "Bi on C in 3C-SiC"], "host": {"name": "3C-SiC", "space_group": "F-43m", "conventional_vectors_ang": {"a": [4.357, 0.0, 0.0], "b": [0.0, 0.0, 4.357], "c": [0.0, -4.357, 0.0]}, "about": "Its lattice was relaxed beforehand in our DFT code, with r²SCAN.", "conduction_edge_at": "X", "valence_edge_at": "Γ"}, "cell": {"about": "One neutral dopant in a periodic cell with the undoped lattice, so the dopants form an ordered array, all of them substitutional, with no pairs, clusters or compensating defects. It doesn't show whether so much can be dissolved, or how much of it would be active in a real sample. In particular, one neutral dopant can't form a negative DX centre by taking another's electron.", "formula": "Si64C63Bi", "nearest_dopants_apart_ang": 12.3, "vectors_ang": [[0.0, 8.713, 8.713], [8.713, 0.0, 8.713], [8.713, 8.713, 0.0]]}, "structure": {"method": "r²SCAN in VASP 6.6.1 (our patched build), on a k-mesh of 3×3×3, through Γ, with our own optimiser. PBEsol first relaxed 6 starts with no symmetry in a cell of 64 atoms: the dopant on its site, with its neighbours moved out or in, with a bond broken in either of two ways, and shaken. r²SCAN then relaxed the lowest few there, each with the symmetry that it nearly had, and the best once more with no symmetry and a bond stretched. The lowest, and up to three others that might be lower at this concentration, were then relaxed in this cell. A form with less symmetry is taken only if it's lower by about 0.03 eV. In r²SCAN, a dopant whose valence differs from the replaced atom's began with a moment, and unless one is given lost it, or was lower without it. A hybrid's own relaxation, which wasn't run, might trap a carrier that this leaves free.", "site": "C site, beside 4 Si", "point_group": "-43m", "keeps_the_site's_symmetry": true, "dopant's_move_ang": 0.0, "bonds_ang": ["Si 2.341", "Si 2.341", "Si 2.341", "Si 2.341"], "the_replaced_atom's_bonds_ang": ["Si 1.887", "Si 1.887", "Si 1.887", "Si 1.887"], "atoms_near_the_dopant_ang": ["Bi 0.000 0.000 0.000", "Si -1.351 1.351 1.351", "Si -1.351 -1.351 -1.351", "Si 1.351 1.351 -1.351", "Si 1.351 -1.351 1.351", "C 2.247 2.247 0.004", "C -2.247 -2.247 0.004", "C 2.247 0.004 2.247", "C -0.004 -2.247 2.247", "C -2.247 0.004 -2.247", "C -0.004 2.247 -2.247", "C 0.004 2.247 2.247", "C -2.247 -0.004 2.247", "C -2.247 2.247 -0.004", "C 0.004 -2.247 -2.247", "C 2.247 -0.004 -2.247", "C 2.247 -2.247 -0.004", "Si 1.093 3.286 1.093", "Si -3.286 -1.093 1.093", "Si 1.093 1.093 3.286", "Si -1.093 -1.093 3.286", "Si -3.286 1.093 -1.093", "Si -1.093 3.286 -1.093", "Si 1.093 -1.093 -3.286", "Si 1.093 -3.286 -1.093", "Si 3.286 -1.093 -1.093", "Si 3.286 1.093 1.093", "Si -1.093 -3.286 1.093", "Si -1.093 1.093 -3.286"]}, "lattice_strain": {"method": "r²SCAN in VASP 6.6.1 (our patched build): the doped cell's stress, less the undoped cell's and corrected for the plane waves' cutoff and the forces left on its atoms, over the host's stiffness. This is the strain that would free the cell, to first order, averaged over the dopant's orientations. It includes the free carriers' own effect. The bands below are at the undoped lattice, and the gap's further change is the undoped host's under this strain, in r²SCAN.", "known_error": "Against measured lattices, for 17 dopants in Si, Ge, diamond, GaAs, GaSb and two oxides, the median error in the strain over the dopants' density was 0.25 Å³, or 9%, with every sign right, which passed our check. In those oxides, Nb's in SrTiO₃ was 1% too large, and Sn's in In₂O₃ 37% too small. It has no layered host.", "mean_linear_strain_percent": 0.618, "linear_strain_over_the_dopants'_density_ang3": 8.17, "gap's_further_change_eV": 0.012}, "bands": {"method": "Each method is a self-consistent run in VASP 6.6.1 (our patched build) on the structure above, with a Gaussian smearing of 0.08 eV and no spin–orbit coupling. Our own script unfolds its orbitals by projecting them on the host's Bloch states. A doped cell's band edge is where most of the weight of the host's edge state has gone, so the dopant's own states may lie in the gap beyond it. Where the dopant splits degenerate states, an edge or valley is the mean of those that fold onto one k-point of the cell. Changes are from the same cell with no dopant, and an edge's own shift is against the mean potential at the cores of the host's atoms beyond the dopant's neighbours. A share on an atom is that of the weight within all the atoms' spheres. Carriers count as free where over half of their orbital (or 35%, if that gives a whole number of them) lies on the host's few states nearest the edge, or nearly all on its nearest dozen, and the edge itself holds some. Two filled orbitals that share one such state evenly count as one. The plane waves reach 430 eV, with the PAW files Bi_d_GW, C_GW and Si_GW. The undoped host's Fermi surface for that many carriers comes from fine k-meshes of its primitive cell, in the same method, at 0 K, and gives the rigid bands' values. The unfolded band's shift and slope at 2 pairs of k-points then give the values with the dopant, and those with the same carriers in a uniform background in its place. Those points lie away from the array's Bragg planes, on HSE06's surface for the nearest of 0.5, 1, 2 or 3 carriers in the cell. An ordered array also slows an orbital just by mixing in the host's states that it folds nearby, as a random alloy wouldn't. So the slope is divided by that which the same mixture of up to 14 of the nearest would have in the rigid bands. The Fermi level and the edges keep the array's repulsion between those states, except among nearly level ones, whose mean is taken. The optical mass is ne²/ε₀ωp², with ωp unscreened, so a measured plasma edge lies lower by about √ε∞. It has no enhancement by phonons. None of these functionals has the carriers' dynamical screening, which narrows a real doped crystal's gap, and only the hybrid has part of their exchange. The array folds host states near the conduction edge onto each other, and the dopant's self-consistent potential mixes them. The scattering potential is the root-mean-square matrix element between those that first become nearly level, about 0.00 eV from the edge and 1.44 Å⁻¹ apart, times the cell's volume. Where a second band is nearly level at the same wavevector, the mean includes the element with it too, which may be zero by symmetry. In the Born approximation the rate of scattering between them goes as its square. It isn't a mobility, and says nothing of scattering between other states. It's left out where the dopant mixes them strongly with further levels. Levels are from the doped cell's valence edge, and their ranges are over the k-points that were run. The dopant's own are the states with over a quarter of their weight on it, within the energies that were looked at. For these levels, an edge that isn't well defined is taken as the undoped cell's, aligned by the potential at the cores, or, in a cell with no free carriers or partly filled band, as its lowest empty level, if that is higher.", "known_error": "The masses missed our check against measured plasma energies: for 10 pairs of host and dopant, HSE06's median error was 32%, and the meta-GGAs' 19 to 34%. In HSE06, Mo in In₂O₃ got no mass, and counts as a miss. P in Ge was within 1%, Sn in In₂O₃ about 10% too light, C in GaAs 45% too heavy, and Nb in SrTiO₃ 65% too light. Two labs' masses for Al in ZnO themselves differ by a factor of 1.8. The rise of the absorption edge, or of the Fermi level over the valence edge, missed our check: for 10 donors in oxides and GaN, HSE06's was always above the measured one, by a median of 0.24 eV, or 82%, and the meta-GGAs' by 0.23 to 0.29 eV. It had the right order in 39 of the 41 pairs of one lab's samples that differ by over 0.05 eV. The gap's narrowing by carriers missed our check: for Si in β-Ga₂O₃ and Zn in GaAs, HSE06 gave only about 12% of that inferred from measurements, and the meta-GGAs about 5%. In our tests on F in ZnO and Al in Si, a cutoff of 620 eV with finer grids moved the meta-GGAs' change of gap, Fermi level and mass by at most 1%. For Al in 54 atoms of Si, a finer k-mesh moved HSE06's by 3%, 1% and under 1%. The array's shape matters. For 147 dopants in two shapes of cell, scaled to one concentration, r²SCAN's change of gap differed by a median of 0.012 eV (28% of it), and for one in ten by over 0.04 eV, or more than its own size. Between two shapes of cell, for 120 donors and acceptors in r²SCAN, the dopant's effect on the Fermi level differed by a median of 0.006 eV (2% of its depth), and for one in ten by over 0.04 eV (9%). Its effect on the mass differed by under 4% of the mass for nine in ten.", "HSE06, a screened hybrid": {"k_mesh": "2×2×2, through Γ", "spin": "It was run without spin.", "outcome": "Each dopant gives 1 free electron to the host's conduction band, or 7.6×10²⁰ cm⁻³.", "undoped_gap_eV": 2.223, "conduction_edge": {"shift_eV": -0.113, "weight_kept_percent": 97, "on_the_dopant_percent": 2.1, "split_between": [{"shift_eV": -0.42, "weight_percent": 31}, {"shift_eV": 0.033, "weight_percent": 66}]}, "valence_edge": {"note": "It isn't well defined, since the dopant spreads its weight over levels that lie well apart.", "split_between": [{"shift_eV": -0.161, "weight_percent": 72}, {"shift_eV": 0.59, "weight_percent": 24}]}, "free_electrons": {"with_the_dopant": {"optical_mass_in_electron_masses": 0.323, "unscreened_plasma_energy_eV": 1.8}, "undoped_in_a_uniform_background": {"gap_change_eV": -0.034, "fermi_level_above_the_conduction_edge_eV": 0.436, "optical_mass_in_electron_masses": 0.331, "unscreened_plasma_energy_eV": 1.77}, "undoped_with_rigid_bands": {"fermi_level_above_the_conduction_edge_eV": 0.431, "optical_mass_in_electron_masses": 0.335, "unscreened_plasma_energy_eV": 1.77, "states_at_the_fermi_level_per_eV_cm3": 2.8e+21}}, "band_at_the_fermi_surface": {"slope_over_the_undoped_band's": 1.04, "at_each_pair_of_k_points": [1.03, 1.04], "with_only_the_seven_nearest_put_down_to_the_array": 1.02, "with_the_array's_own_slowing": 1.07, "weight_kept_percent": 77, "on_the_dopant_percent": 3.9, "mostly_in_its_shell": "s", "on_the_replaced_atom_when_undoped_percent": 0.4}, "scattering_potential_for_electrons_eV_ang3": 200.0, "impurity_bands_in_the_gap": [{"range_at_its_few_k_points_eV": [0.38, 0.59], "on_the_dopant_percent": 27, "on_its_neighbours_percent": 14, "can_hold_electrons": 4}], "dopant's_own_levels": [{"shell": "p", "range_at_its_few_k_points_eV": [-0.21, -0.17], "on_the_dopant_percent": 34}, {"shell": "p", "range_at_its_few_k_points_eV": [0.39, 0.59], "on_the_dopant_percent": 27}], "energies_looked_at_eV": [-1.3, 5.6], "notes": ["It's given no Fermi level with the dopant, for the reason in another method's note.", "Its k-mesh is too coarse to give a wide band's mean level or filling, and may part one such band into several entries."]}, "r²SCAN, a meta-GGA": {"k_mesh": "6×6×6, through Γ", "spin": "It was run without spin.", "outcome": "Each dopant gives 1 free electron to the host's conduction band, or 7.6×10²⁰ cm⁻³.", "undoped_gap_eV": 1.72, "conduction_edge": {"shift_eV": -0.084, "weight_kept_percent": 97, "on_the_dopant_percent": 2.0, "split_between": [{"shift_eV": -0.378, "weight_percent": 31}, {"shift_eV": 0.056, "weight_percent": 65}]}, "valence_edge": {"note": "It isn't well defined, since the dopant spreads its weight over levels that lie well apart.", "split_between": [{"shift_eV": -0.16, "weight_percent": 70}, {"shift_eV": 0.549, "weight_percent": 25}]}, "free_electrons": {"with_the_dopant": {"optical_mass_in_electron_masses": 0.336, "unscreened_plasma_energy_eV": 1.76}, "undoped_in_a_uniform_background": {"gap_change_eV": -0.006, "fermi_level_above_the_conduction_edge_eV": 0.422, "optical_mass_in_electron_masses": 0.342, "unscreened_plasma_energy_eV": 1.75}, "undoped_with_rigid_bands": {"fermi_level_above_the_conduction_edge_eV": 0.421, "optical_mass_in_electron_masses": 0.343, "unscreened_plasma_energy_eV": 1.74, "states_at_the_fermi_level_per_eV_cm3": 2.9e+21}, "rigid_bands'_change_with_spin_orbit_coupling": {"fermi_level's_depth_eV": 0.0, "optical_mass_percent": 0}}, "band_at_the_fermi_surface": {"slope_over_the_undoped_band's": 1.02, "at_each_pair_of_k_points": [1.01, 1.02], "with_only_the_seven_nearest_put_down_to_the_array": 1.01, "with_the_array's_own_slowing": 1.05, "weight_kept_percent": 77, "on_the_dopant_percent": 3.7, "mostly_in_its_shell": "s", "on_the_replaced_atom_when_undoped_percent": 0.4}, "scattering_potential_for_electrons_eV_ang3": 190.0, "impurity_bands_in_the_gap": [{"mean_eV": 0.38, "range_eV": [0.19, 0.55], "filled_percent": 100, "on_the_dopant_percent": 26, "on_its_neighbours_percent": 13, "can_hold_electrons": 4}], "dopant's_own_levels": [{"shell": "p", "lies": "in the gap", "mean_eV": 0.27, "range_eV": [-0.24, 0.55], "filled_percent": 100, "on_the_dopant_percent": 27}], "energies_looked_at_eV": [-1.3, 5.1], "notes": ["It's given no Fermi level with the dopant, since the sampled k-points put it 0.33 eV into the band, but the cell's own k-mesh 0.41 eV."]}, "TASK, a meta-GGA made for band gaps": {"k_mesh": "6×6×6, through Γ", "spin": "It was run without spin.", "outcome": "Each dopant gives 1 free electron to the host's conduction band, or 7.6×10²⁰ cm⁻³.", "undoped_gap_eV": 1.99, "conduction_edge": {"shift_eV": -0.108, "weight_kept_percent": 97, "on_the_dopant_percent": 2.0, "split_between": [{"shift_eV": -0.452, "weight_percent": 31}, {"shift_eV": 0.056, "weight_percent": 65}]}, "valence_edge": {"note": "It isn't well defined, since the dopant spreads its weight over levels that lie well apart.", "split_between": [{"shift_eV": -0.165, "weight_percent": 71}, {"shift_eV": 0.592, "weight_percent": 25}]}, "free_electrons": {"with_the_dopant": {"optical_mass_in_electron_masses": 0.314, "unscreened_plasma_energy_eV": 1.82}, "undoped_in_a_uniform_background": {"gap_change_eV": -0.023, "fermi_level_above_the_conduction_edge_eV": 0.451, "optical_mass_in_electron_masses": 0.32, "unscreened_plasma_energy_eV": 1.8}, "undoped_with_rigid_bands": {"fermi_level_above_the_conduction_edge_eV": 0.45, "optical_mass_in_electron_masses": 0.321, "unscreened_plasma_energy_eV": 1.8, "states_at_the_fermi_level_per_eV_cm3": 2.7e+21}}, "band_at_the_fermi_surface": {"slope_over_the_undoped_band's": 1.02, "at_each_pair_of_k_points": [1.01, 1.03], "with_only_the_seven_nearest_put_down_to_the_array": 1.01, "with_the_array's_own_slowing": 1.06, "weight_kept_percent": 73, "on_the_dopant_percent": 3.9, "mostly_in_its_shell": "s", "on_the_replaced_atom_when_undoped_percent": 0.4}, "scattering_potential_for_electrons_eV_ang3": 220.0, "impurity_bands_in_the_gap": [{"mean_eV": 0.05, "range_eV": [-0.17, 0.59], "filled_percent": 100, "on_the_dopant_percent": 28, "on_its_neighbours_percent": 14, "can_hold_electrons": 2}, {"mean_eV": 0.42, "range_eV": [0.22, 0.59], "filled_percent": 100, "on_the_dopant_percent": 27, "on_its_neighbours_percent": 13, "can_hold_electrons": 4}], "dopant's_own_levels": [{"shell": "p", "lies": "in the gap", "mean_eV": 0.29, "range_eV": [-0.22, 0.59], "filled_percent": 100, "on_the_dopant_percent": 27}], "energies_looked_at_eV": [-1.3, 5.4], "notes": ["It's given no Fermi level with the dopant, since the sampled k-points put it 0.33 eV into the band, but the cell's own k-mesh 0.43 eV."]}, "LAK, a meta-GGA made for gaps and bonding": {"k_mesh": "6×6×6, through Γ", "spin": "It was run without spin.", "outcome": "Each dopant gives 1 free electron to the host's conduction band, or 7.6×10²⁰ cm⁻³.", "undoped_gap_eV": 2.134, "conduction_edge": {"shift_eV": -0.123, "weight_kept_percent": 96, "on_the_dopant_percent": 2.1, "split_between": [{"shift_eV": -0.486, "weight_percent": 31}, {"shift_eV": 0.047, "weight_percent": 65}]}, "valence_edge": {"note": "It isn't well defined, since the dopant spreads its weight over levels that lie well apart.", "split_between": [{"shift_eV": -0.156, "weight_percent": 72}, {"shift_eV": 0.613, "weight_percent": 24}]}, "free_electrons": {"with_the_dopant": {"optical_mass_in_electron_masses": 0.34, "unscreened_plasma_energy_eV": 1.75}, "undoped_in_a_uniform_background": {"gap_change_eV": -0.025, "fermi_level_above_the_conduction_edge_eV": 0.411, "optical_mass_in_electron_masses": 0.35, "unscreened_plasma_energy_eV": 1.73}, "undoped_with_rigid_bands": {"fermi_level_above_the_conduction_edge_eV": 0.41, "optical_mass_in_electron_masses": 0.351, "unscreened_plasma_energy_eV": 1.72, "states_at_the_fermi_level_per_eV_cm3": 3e+21}}, "band_at_the_fermi_surface": {"slope_over_the_undoped_band's": 1.03, "at_each_pair_of_k_points": [1.03, 1.04], "with_only_the_seven_nearest_put_down_to_the_array": 1.01, "with_the_array's_own_slowing": 1.08, "weight_kept_percent": 68, "on_the_dopant_percent": 4.3, "mostly_in_its_shell": "s", "on_the_replaced_atom_when_undoped_percent": 0.4}, "scattering_potential_for_electrons_eV_ang3": 230.0, "impurity_bands_in_the_gap": [{"mean_eV": 0.1, "range_eV": [-0.15, 0.61], "filled_percent": 100, "on_the_dopant_percent": 29, "on_its_neighbours_percent": 16, "can_hold_electrons": 2}, {"mean_eV": 0.45, "range_eV": [0.27, 0.61], "filled_percent": 100, "on_the_dopant_percent": 27, "on_its_neighbours_percent": 14, "can_hold_electrons": 4}], "dopant's_own_levels": [{"shell": "p", "lies": "in the gap", "mean_eV": 0.33, "range_eV": [-0.15, 0.61], "filled_percent": 100, "on_the_dopant_percent": 28}], "energies_looked_at_eV": [-1.3, 5.5], "notes": ["It's given no Fermi level with the dopant, since the sampled k-points put it 0.27 eV into the band, but the cell's own k-mesh 0.36 eV.", "The mass with the dopant is rough, and may change much with the cell, since the band keeps only 68% of its weight at the sampled k-points."]}, "agreement": "The methods agree on the number of free carriers. Against the rigid bands', the optical mass changes by no more than 8% in HSE06, r²SCAN, TASK and LAK."}, "run_times": ["PBEsol relaxation of a doped cell in VASP, 6 runs (64 atoms): 144 to 292 s each on 8 vCPUs (AMD EPYC, Intel Xeon).", "r²SCAN relaxation of a doped cell in VASP, 2 runs (64 to 128 atoms): 639 to 1,635 s each on 16 vCPUs (AMD EPYC).", "r²SCAN relaxation of a doped cell in VASP (64 atoms): 1,786 s on 32 vCPUs (AMD EPYC).", "r²SCAN bands of the doped cell in VASP (128 atoms): 2,349 s on 32 vCPUs (AMD EPYC).", "r²SCAN stress of the doped cell in VASP (128 atoms): 1,855 s on 32 vCPUs (Intel Xeon).", "r²SCAN stress of the undoped cell in VASP (128 atoms): 2,043 s on 32 vCPUs (AMD EPYC).", "r²SCAN bands of the undoped cell in VASP (128 atoms): 994 s on 32 vCPUs (Intel Xeon).", "r²SCAN bands of the undoped cell with carriers in a uniform background in VASP (128 atoms): 1,237 s on 32 vCPUs (AMD EPYC).", "TASK bands of the doped cell in VASP (128 atoms): 1,335 s on 32 vCPUs (AMD EPYC).", "TASK bands of the undoped cell in VASP (128 atoms): 1,494 s on 32 vCPUs (AMD EPYC).", "TASK bands of the undoped cell with carriers in a uniform background in VASP (128 atoms): 1,026 s on 32 vCPUs (AMD EPYC).", "LAK bands of the doped cell in VASP (128 atoms): 1,435 s on 32 vCPUs (Intel Xeon).", "LAK bands of the undoped cell in VASP (128 atoms): 1,757 s on 32 vCPUs (AMD EPYC).", "LAK bands of the undoped cell with carriers in a uniform background in VASP (128 atoms): 1,319 s on 32 vCPUs (AMD EPYC).", "HSE06 bands of the doped cell in VASP (128 atoms): 16,223 s on 32 vCPUs (AMD EPYC).", "HSE06 bands of the undoped cell in VASP (128 atoms): 10,121 s on 32 vCPUs (AMD EPYC).", "HSE06 bands of the undoped cell with carriers in a uniform background in VASP (128 atoms): 8,777 s on 32 vCPUs (AMD EPYC)."]}